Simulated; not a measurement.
{"formula": "SnNb2O6", "space_group": "C2/c", "property": "the band gap in LAK, TASK, mTASK or HLE17, semilocal stand-ins for a hybrid", "method": {"name": "a meta-GGA made for gaps, starting from the crystal as relaxed in r²SCAN", "program": "VASP 6.6.1", "settings": {"functional": "mTASK"}, "run_in": "mTASK", "in_general": "Each meta-GGA is self-consistent on the ground state's structure and magnetic order, without spin–orbit coupling. Against measured gaps, our mean signed errors for s–p semiconductors and for insulators over 4.5 eV were: TASK +0.1 and −0.5 eV, mTASK +0.4 and +0.5, LAK −0.2 and −2.4, HLE17 −0.3 and −1.7, and r²SCAN −0.6 and −2.5. All were low for oxides with empty d shells, and TASK averaged −0.7 in oxides and fluorides. VASP gives the levels, and our own scripts find the band edges. Any check in GPAW calls Libxc through a wrapper of our own for LAK and HLE17, and makes some of its PAW files afresh."}, "values": {"band_gap_in_mTASK_in_eV": 2.41, "excess_of_the_least_direct_gap_over_the_band_gap_in_mTASK_in_eV": 0.11}, "structure": {"cell": {"a": 17.168, "b": 4.892, "c": 5.586, "beta": 91.4}, "sites": [["Sn", "4e", 0, 0.2273, 0.25], ["Nb", "8f", 0.1699, 0.2407, 0.6749], ["O", "8f", 0.0729, 0.0804, 0.5931], ["O", "8f", 0.1435, 0.4605, 0.9267], ["O", "8f", 0.2192, 0.0607, 0.3508]], "relaxed_in": "r²SCAN", "starting_structure": "a measured one from the Crystallography Open Database"}, "notes_on_the_results": {"notes": ["Band gap in mTASK, by VASP, on the structure that r²SCAN gave: 2.41 eV, indirect, from the zone-boundary point k = (1, 0, 0) to a point near k = (1, 0.26, −0.17). The least direct gap is 2.52 eV, at a point near k = (0.97, 0.18, 0.07). Here k is in the reciprocal axes of the conventional cell.", "Band gap in r²SCAN itself, by our DFT code in the ground state: 1.93 eV, indirect, from the zone-boundary point k = (1, 0, 0) to a point near k = (0.98, 0.27, −0.14)."]}, "run_times": {"this_calculation": ["VASP, mTASK ground state and band-edge search (18 atoms, 36 k-points): 7.9 min on 16 vCPUs (AMD EPYC)."]}}